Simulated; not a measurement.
{"formula": "LaYIn3", "space_group": "Cmcm", "property": "electric field gradients and quadrupole couplings", "method": {"name": "r²SCAN", "program": "dft", "known_error": "In our tests on 74 crystals, none a known magnet or with a U, 83 quadrupole couplings lay typically 10% from the measured ones, but small ones can be far off, and in four salts with nearly degenerate d orbitals Fe's Mössbauer splittings were mostly 1.6 to 3 times too large."}, "notes": ["The gradients are for atoms at rest. Vzz is the tensor's principal value of largest size. A coupling is the size of eQVzz/h, for the isotope's tabulated quadrupole moment Q (Stone, IAEA, INDC(NDS)-0833, 2021). A site's number counts its element's sites in the structure's order.", "Spin–orbit coupling is left out, which can move the gradients at and beside In. In our tests it moved some heavy elements' by next to nothing, and Bi's in Bi₂Se₃ by over half.", "The gradients are those of the magnetic state, whose order, uneven filling of the orbitals or slight distortion can give a site a gradient or an asymmetry that the structure's symmetry forbids. Where it makes a site's atoms differ, the largest is given. An NQR line leaves out the hyperfine field of that order, which would split it."], "caution": "Some of these results are doubtful; see the notes after them.", "values": {"sites": {"La": {"Vzz_1e21_V_per_m2": 2.56, "asymmetry": 0.36, "isotope": "139La", "quadrupole_coupling_size_MHz": 12.8, "highest_NQR_line_MHz": 2.7}, "Y": {"Vzz_1e21_V_per_m2": 2.32, "asymmetry": 0.26}, "In1": {"Vzz_1e21_V_per_m2": 1.71, "asymmetry": 0.55, "Vzz_axis": "along a", "isotope": "115In", "quadrupole_coupling_size_MHz": 31.8, "highest_NQR_line_MHz": 5.17}, "In2": {"Vzz_1e21_V_per_m2": 5.38, "asymmetry": 0.41, "Vzz_axis": "along a", "isotope": "115In", "quadrupole_coupling_size_MHz": 100, "highest_NQR_line_MHz": 16.5}, "In3": {"Vzz_1e21_V_per_m2": 6.44, "asymmetry": 0.34, "Vzz_axis": "along a", "isotope": "115In", "quadrupole_coupling_size_MHz": 120, "highest_NQR_line_MHz": 19.8}}}, "structure": {"cell": {"a": 3.95, "b": 29.36, "c": 4.841}, "sites": [["La", "4c", 0, 0.0748, 0.25], ["Y", "4c", 0, 0.7888, 0.25], ["In", "4c", 0, 0.3768, 0.25], ["In", "4c", 0, 0.475, 0.25], ["In", "4c", 0, 0.6801, 0.25]], "relaxed_in": "r²SCAN", "starting_structure": "a calculated one from the Alexandria database"}, "ground_state": {"method": "r²SCAN", "program": "dft", "energy_above_hull_meV_per_atom": 30, "magnetic_order": "ferromagnetic", "kind_of_order_is_decided_in_this_method": false}, "notes_on_the_results": {"notes": ["By Löwdin's projections, In1's p orbital along the axis of Vzz holds 0.78 electrons, and the two across it 0.73 each on average; In2's p orbital along the axis of Vzz holds 0.73 electrons, and the two across it 0.73 each on average; In3's p orbital along the axis of Vzz holds 0.77 electrons, and the two across it 0.82 each on average. These counts move charge from anions to cations, so they compare only between sites with like neighbours, and to about 0.03 electron. In our tests an imbalance of under 0.2 electron followed the gradient poorly.", "At La and Y, a coarser mesh of k-points may change the gradient by up to a quarter, or by 0.04 × 10²¹ V/m² where it is small.", "The remaining notes are on the crystal's structure and ground state.", "The magnetic order is undecided, since the lowest states are too close to rank with confidence. DFT often gives a metal weak moments that the real one lacks, so this one's may not be real."]}, "run_times": {"this_property": ["r²SCAN single point with electric field gradients, 2 runs (10 atoms, spin-polarised): 86 s (800 k-points) and 2.9 min (2,125 k-points) on 16 vCPUs (AMD EPYC).", "r²SCAN single point (10 atoms, 480 k-points, spin-polarised): 51 s on 16 vCPUs (AMD EPYC).", "Together these used 83 vCPU-minutes."]}}